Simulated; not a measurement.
{"formula": "PrOBr", "space_group": "P4/nmm", "property": "Seebeck coefficient against doping and temperature", "of": {"carriers": "electrons"}, "method": {"name": "Boltzmann equation at a constant relaxation time, on r²SCAN's bands with spin–orbit coupling", "program": "VASP 6.6.1 and BoltzTraP2 26.3.1", "known_error": "In our only tests with gaps over 1 eV in r²SCAN, on three oxides and TiCoSb, whose gaps reach 2.2 eV, it fell short of all 14 measured coefficients, typically by a third."}, "notes": ["The bands are VASP's, with its own PAW files, since our DFT code can't give spin–orbit coupling with the PAW files that we made to hold 4f in the core. So their gap without the coupling can differ from the ground state's.", "BoltzTraP2 interpolated the bands from 222 k-points that symmetry leaves distinct, and misses further points near the edges by about 1 meV.", "Each mass is that of one parabolic band with as many electrons and the same conductivity or Seebeck coefficient.", "The values without an axis are for grains of all orientations side by side.", "While one sign of carrier conducts, the coefficient depends on how the relaxation time changes with energy, and not on its length. The second set of values has scattering in proportion to the density of states, which in doped crystals missed measurements by more, nearly always falling short, and sometimes had the wrong sign.", "Doping only moves the Fermi level in the static crystal's bands, which is crude at 10²¹ per cm³. Phonon drag and polarons are left out, and whether the crystal can be so doped or so heated isn't calculated.", "The remaining notes are on the crystal's structure and ground state.", "Pr is calculated as trivalent, with its 4f electrons held in the core, so their moment and levels are left out. Its PAW file is pslibrary's, regenerated with an added f projector that was set by agreement with VASP.", "Pr's filled 4f level can really lie above the anions' bands, and narrow the gap greatly.", "The gap in r²SCAN is usually too narrow, unless a real 4f level lies inside it."], "caution": "Some of these results are doubtful; see the notes after them.", "structure": {"origin_choice": 2, "cell": {"a": 4.088, "c": 7.762}, "sites": [["Pr", "2c", 0.25, 0.25, 0.1546], ["O", "2a", 0.75, 0.25, 0], ["Br", "2c", 0.25, 0.25, 0.6455]], "relaxed_in": "r²SCAN", "starting_structure": "a measured one from the Crystallography Open Database"}, "values": {"net_doping_per_cm3": [1e+18, 1e+19, 1e+20, 1e+21], "seebeck_coefficient_microvolt_per_K": {"300 K": [-658, -461, -273, -108], "600 K": [-759, -561, -364, -179], "900 K": [-809, -611, -413, -220]}, "seebeck_coefficient_with_scattering_by_density_of_states_microvolt_per_K": {"300 K": [-502, -309, -154, -72], "600 K": [-665, -468, -278, -121], "900 K": [-736, -538, -342, -162]}, "seebeck_coefficient_by_axis_microvolt_per_K": {"a": {"300 K": [-644, -447, -260, -100], "600 K": [-747, -549, -352, -169], "900 K": [-798, -600, -402, -211]}, "c": {"300 K": [-685, -487, -295, -118], "600 K": [-776, -578, -381, -191], "900 K": [-822, -623, -425, -230]}}, "conductivity_over_relaxation_time_1e18_per_ohm_m_s": {"300 K": [0.028, 0.28, 2.7, 25], "600 K": [0.025, 0.25, 2.5, 24], "900 K": [0.023, 0.23, 2.2, 22]}, "conductivity_over_relaxation_time_by_axis_1e18_per_ohm_m_s": {"a": {"300 K": [0.027, 0.27, 2.6, 22], "600 K": [0.022, 0.22, 2.1, 20], "900 K": [0.018, 0.18, 1.8, 17]}, "c": {"300 K": [0.03, 0.3, 3.0, 32], "600 K": [0.032, 0.32, 3.2, 32], "900 K": [0.031, 0.31, 3.1, 30]}}, "fermi_level_above_the_conduction_band_bottom_eV": {"300 K": [-0.11, -0.05, 0.01, 0.11], "600 K": [-0.3, -0.18, -0.06, 0.08], "900 K": [-0.52, -0.34, -0.16, 0.04]}, "conductivity_mass_in_electron_masses": {"300 K": [1.0, 1.0, 1.0, 1.1], "600 K": [1.1, 1.1, 1.1, 1.2], "900 K": [1.2, 1.2, 1.3, 1.3]}, "seebeck_mass_in_electron_masses": {"300 K": [3.6, 3.6, 3.8, 3.9], "600 K": [3.9, 3.9, 3.9, 4.0], "900 K": [3.8, 3.8, 3.8, 3.8]}, "highest_power_factor_over_relaxation_time_1e10_W_per_m_K2_s": {"300 K": 31, "600 K": 76, "900 K": 100}, "doping_at_that_power_factor_per_cm3": {"300 K": 6e+20, "600 K": 1e+21, "900 K": 1e+21}, "seebeck_coefficient_at_that_power_factor_microvolt_per_K": {"300 K": -145, "600 K": -179, "900 K": -220}, "gap_of_these_bands_eV": 4.83}, "ground_state": {"method": "r²SCAN", "program": "our DFT code", "energy_above_hull_meV_per_atom": 0, "magnetic_order_without_4f_moments": "none"}, "notes_on_the_results": {"notes": ["The bands have a gap of 4.83 eV, against a gap of 4.98 eV without spin–orbit coupling. The 4f electrons of Pr are held in the core. That leaves out their moments, which would scatter the carriers, and their levels, which may lie in the gap and trap them.", "Within 0.3 eV of their bottom, the conduction bands have minima at Γ (one valley, shared by 2 bands), at a point near k = (0.35, 0.34, 0) (4 valleys, 0.04 eV higher) and at a point near k = (0.35, 0.34, 0) (one valley, 0.18 eV higher). Here k is in the reciprocal axes of the conventional cell. Valleys with a barrier of under 15 meV between them count as one.", "The highest power factor is sought among the dopings of 10¹⁷ to 10²¹ per cm³ that give the coefficient the carriers' own sign, and leave the Fermi level within 0.5 eV of the gap. At 600 and 900 K it is still rising at one of those limits.", "The remaining notes are on the crystal's structure and ground state.", "Its volume ends 5% larger than in the measured structure from which it began, which is beyond the usual error."]}, "run_times": {"this_property": ["VASP, r²SCAN single point, 2 runs (6 atoms): 27 s (75 k-points, light settings) and 43 s (150 k-points) on 4 vCPUs (AMD EPYC).", "VASP, r²SCAN single point with band energies (6 atoms, 64 k-points, bands at 80 k-points): 2.6 min on 4 vCPUs (AMD EPYC).", "VASP, r²SCAN+SOC single point with band energies, 3 runs (6 atoms, 64 k-points): from 9.3 min (bands at 40 k-points) to 27 min (bands at 145 k-points) on 4 vCPUs (AMD EPYC), summing to 52 min.", "BoltzTraP2, band interpolation and Boltzmann transport (6 atoms, 10 bands, 222 irreducible k-points): 5 s on 4 vCPUs (Intel Xeon).", "BoltzTraP2, band interpolation and search for valleys (6 atoms, 10 bands, 222 irreducible k-points): 2 s on 4 vCPUs (Intel Xeon).", "Together these used 3.7 vCPU-hours."]}}